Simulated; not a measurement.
{"material": "amorphous Ge₄₀Si₂₈Se₃₂", "family": "selector and phase-change alloys", "design": {"base": "Se", "second": "Si", "second_percent": 28, "third": "Ge", "third_percent": 40, "fourth": null, "fourth_percent": 0}, "nominal_atomic_percent": {"Ge": 40.0, "Se": 32.0, "Si": 28.0}, "method": "One cell of this glass, which learned potentials quenched from the melt and DFT then relaxed. One cell's values scatter about the glass's. The melts were cooled under a load, which was chosen to bring six trial glasses near their measured densities. So fast a quench leaves more disorder than a real glass has, and the composition may really crystallise or unmix. VASP then calculated the cells in r²SCAN+rVV10 at one k-point, without spin. A cell counts as relaxed if no force is over 0.15 eV/Å. A learned potential proposes how the ions follow a strain or a field, and directions in which it slides are pinned. That can leave one cell's modulus a fifth too high. The moduli are Voigt's averages, an upper bound. Neighbours are counted within 0.4 Å of the sum of their covalent radii but not across four-membered rings, and their means are over the atoms. The mean bond length averages each kind of bond's median. The formation energy is from the elements' crystals and molecules, whose runs had their own cutoff and k-meshes, with no correction. The electrons' responses are plain r²SCAN's. The spectrum is of independent electrons on a finer mesh, with the empty bands raised by HSE06's shift. Tauc's line is fitted where α is 100,000 to 400,000 per cm. The index is at 1550 nm, from that spectrum alone. The index leaves out the defects' absorption, below the Tauc gap or under 0.25 eV in r²SCAN. A nearly gapless cell's index can be a fifth from the others'.", "check_against_measurements": {"summary": "Against measurements on chalcogenide films and glasses, this method's mean error, and its root-mean-square error in a change, were: density 3% low and 4% (32 cases, and 1 with no value); Young's modulus 14% low and 20% (32 cases); index 7% high and 11% (18 cases); dielectric constant κ 4% high and 24% (8 cases, and 2 with no value); Tauc gap 22% low and 29% (27 cases). Over amorphous materials of all sorts, they were 1% high and 2% for 50 bond lengths, and 1% high and 13% for 53 coordination numbers. Between like materials the Tauc gap did no better than predicting no change. There were too few cases to judge dielectric constant κ. No formation energy or thermal conductivity was compared.", "properties": {"density": {"bar": "met", "least_change_taken_as_resolved": "10%"}, "Young's modulus": {"bar": "missed, with an error in a change of 20%, against a bar of 13% and 44% for predicting no change", "least_change_taken_as_resolved": "22%"}, "refractive index": {"bar": "missed, with an error in a change of 11%, against a bar of 3.5% and 22% for predicting no change", "least_change_taken_as_resolved": "13%"}, "mean bond length": {"bar": "missed, with an error in a change of 2.7% among films, against a bar of 2% and 22% for predicting no change", "least_change_taken_as_resolved": "4%"}, "mean coordination number": {"bar": "missed, with an error in a change of 13% (15% among films), against a bar of 10% and 69% for predicting no change", "least_change_taken_as_resolved": "17%"}}, "failed": {"Tauc gap, between like materials": "an error in a change of 29%, against a bar of 9% and 24% for predicting no change"}}, "atoms_in_the_cell": {"Ge": 40, "Se": 32, "Si": 28}, "density_g_per_cm3": 4.186, "youngs_modulus_gpa": 52.394, "mean_coordination": 3.34, "mean_bond_length_angstrom": 2.411, "formation_energy_ev_per_atom": -0.044, "bulk_modulus_gpa": 36.006, "shear_modulus_gpa": 20.833, "failures": [], "structure_from_the_learned_potential": {"cubic_cell_side_angstrom": 13.533, "positions_angstrom": {"Ge": [[0.27, 11.184, 11.204], [1.085, 1.773, 11.019], [4.284, 8.169, 9.004], [1.31, 5.747, 11.186], [2.9, 0.877, 8.266], [8.083, 10.811, 12.111], [12.116, 7.82, 11.26], [7.978, 12.739, 0.413], [9.574, 11.983, 4.602], [12.215, 10.687, 1.412], [10.484, 3.079, 13.026], [9.394, 11.591, 7.093], [7.643, 12.412, 2.98], [2.543, 11.289, 3.597], [11.72, 8.586, 6.224], [4.267, 0.599, 1.881], [2.086, 0.022, 2.72], [13.207, 11.126, 8.725], [13.354, 13.277, 5.411], [4.424, 11.675, 10.429], [7.097, 1.253, 12.606], [3.383, 2.305, 10.258], [10.957, 6.499, 1.599], [12.062, 10.035, 12.525], [6.897, 11.945, 10.209], [0.426, 3.348, 0.969], [11.921, 4.419, 6.002], [5.616, 0.466, 5.7], [1.795, 4.424, 6.288], [1.199, 13.245, 12.387], [12.618, 13.302, 7.723], [7.143, 11.001, 7.936], [0.542, 1.379, 8.688], [10.251, 0.229, 7.866], [0.364, 0.662, 1.029], [10.262, 9.063, 10.013], [1.262, 6.838, 6.273], [7.765, 0.702, 10.336], [7.915, 8.606, 10.799], [4.71, 1.582, 12.168]], "Se": [[6.824, 6.213, 1.865], [4.045, 4.187, 3.592], [13.434, 3.636, 11.948], [7.919, 7.176, 7.842], [6.403, 10.347, 3.251], [10.071, 1.028, 10.086], [0.862, 3.331, 4.269], [6.429, 1.985, 8.854], [4.255, 8.469, 5.313], [0.134, 3.655, 7.89], [10.226, 0.413, 0.268], [7.47, 2.567, 3.412], [12.665, 6.748, 7.441], [10.627, 2.133, 4.513], [3.956, 2.62, 0.616], [9.696, 8.05, 5.041], [5.172, 8.483, 12.651], [4.712, 12.134, 0.535], [10.49, 6.289, 12.55], [2.866, 5.557, 13.101], [2.204, 9.649, 1.893], [10.332, 11.261, 11.203], [3.062, 4.598, 9.365], [7.091, 5.721, 5.107], [1.705, 9.258, 11.618], [7.841, 3.306, 0.149], [9.969, 9.654, 1.65], [11.522, 3.801, 1.604], [10.03, 4.044, 7.509], [8.184, 4.546, 10.336], [1.098, 6.594, 3.937], [13.228, 7.278, 0.949]], "Si": [[0.805, 11.135, 5.222], [6.271, 4.547, 3.367], [11.099, 10.065, 7.993], [11.845, 13.108, 1.724], [6.613, 8.801, 8.75], [6.268, 4.254, 6.653], [9.51, 2.058, 6.543], [3.527, 1.506, 6.089], [5.269, 11.857, 6.676], [6.123, 0.691, 3.409], [4.649, 10.667, 4.721], [12.726, 9.674, 4.31], [4.057, 3.745, 5.886], [7.14, 2.074, 6.612], [4.83, 6.011, 9.848], [3.612, 12.988, 12.245], [4.84, 6.209, 12.203], [3.878, 9.427, 10.972], [6.821, 5.4, 13.249], [1.67, 10.654, 7.395], [8.31, 6.394, 11.747], [11.378, 13.502, 4.047], [6.781, 5.366, 8.71], [1.607, 1.209, 4.726], [10.397, 9.88, 3.854], [2.811, 8.577, 7.113], [0.449, 8.457, 2.76], [3.461, 12.056, 8.228]]}}, "structure_relaxed_by_dft": {"cubic_cell_side_angstrom": 13.512, "positions_angstrom": {"Ge": [[0.219, 11.274, 11.166], [1.046, 1.864, 10.972], [4.327, 8.178, 8.947], [1.213, 5.851, 11.04], [2.869, 0.853, 8.268], [7.848, 10.455, 12.31], [12.142, 7.85, 11.406], [8.153, 12.644, 0.433], [9.56, 11.965, 4.649], [12.322, 10.762, 1.491], [10.502, 3.151, 13.064], [9.393, 11.566, 7.14], [7.719, 12.368, 2.965], [2.594, 11.292, 3.592], [11.723, 8.561, 6.249], [4.317, 0.637, 1.834], [2.152, 0.055, 2.703], [13.167, 11.116, 8.71], [13.341, 13.252, 5.37], [4.429, 11.671, 10.412], [7.078, 1.236, 12.718], [3.349, 2.358, 10.215], [10.95, 6.463, 1.657], [12.072, 10.129, 12.59], [6.923, 11.79, 10.334], [0.52, 3.431, 0.964], [11.867, 4.447, 5.937], [5.595, 0.436, 5.643], [1.795, 4.401, 6.298], [1.186, 13.318, 12.334], [12.589, 13.273, 7.673], [7.154, 10.976, 7.988], [0.508, 1.38, 8.666], [10.233, 0.226, 7.885], [0.424, 0.765, 1.041], [10.268, 8.987, 10.04], [1.26, 6.801, 6.306], [7.777, 0.606, 10.448], [7.922, 8.531, 10.707], [4.74, 1.65, 12.078]], "Se": [[6.623, 6.231, 1.861], [3.998, 4.076, 3.603], [13.384, 3.744, 11.876], [7.93, 7.103, 7.653], [6.402, 10.312, 3.205], [10.091, 1.037, 10.105], [0.796, 3.325, 4.299], [6.355, 1.729, 8.849], [4.216, 8.43, 5.265], [0.091, 3.647, 7.881], [10.325, 0.545, 0.251], [7.472, 2.532, 3.301], [12.631, 6.699, 7.487], [10.593, 2.139, 4.513], [3.917, 2.655, 0.578], [9.722, 8.006, 5.011], [5.087, 8.473, 12.651], [4.643, 12.136, 0.482], [10.44, 6.276, 12.54], [2.751, 5.651, 12.985], [2.284, 9.594, 1.918], [10.146, 11.128, 11.343], [3.07, 4.613, 9.267], [7.065, 5.641, 5.056], [1.619, 9.257, 11.43], [7.824, 3.413, 0.103], [10.021, 9.736, 1.627], [11.563, 3.867, 1.673], [9.941, 4.059, 7.43], [8.194, 4.505, 10.295], [1.06, 6.597, 3.959], [13.229, 7.258, 0.988]], "Si": [[0.843, 11.114, 5.207], [6.215, 4.477, 3.321], [11.063, 10.02, 8.025], [11.89, 13.18, 1.723], [6.685, 8.717, 8.662], [6.277, 4.196, 6.653], [9.481, 2.03, 6.533], [3.515, 1.482, 6.09], [5.294, 11.813, 6.666], [6.171, 0.648, 3.366], [4.691, 10.629, 4.716], [12.723, 9.661, 4.339], [4.053, 3.71, 5.909], [7.126, 1.992, 6.655], [4.839, 6.007, 9.789], [3.595, 13.058, 12.17], [4.764, 6.222, 12.131], [3.836, 9.418, 10.927], [6.75, 5.43, 13.219], [1.656, 10.613, 7.391], [8.262, 6.369, 11.698], [11.358, 13.493, 4.03], [6.808, 5.363, 8.67], [1.611, 1.21, 4.725], [10.403, 9.872, 3.85], [2.808, 8.55, 7.099], [0.461, 8.481, 2.783], [3.455, 12.008, 8.194]]}}, "run_times": ["melt and quench on a learned NEP in LAMMPS, and an anneal on PET-MAD-S 1.6, 6 runs (100 atoms): 973 to 1,011 s each on 4 vCPUs (Intel Xeon).", "r²SCAN+rVV10 relaxation in VASP, 6 runs (100 atoms): 304 to 685 s each on 16 vCPUs (AMD EPYC, Intel Xeon).", "r²SCAN response to a field in VASP, 4 runs (100 atoms): 1,346 to 2,437 s each on 16 vCPUs (AMD EPYC, Intel Xeon).", "r²SCAN+rVV10 force constants in VASP, 4 runs (100 atoms): 460 to 1,010 s each on 16 vCPUs (AMD EPYC, Intel Xeon).", "r²SCAN+rVV10 elastic constants in VASP, 6 runs (100 atoms): 604 to 1,267 s each on 16 vCPUs (AMD EPYC).", "HSE06 levels in VASP, 4 runs (100 atoms): 100 to 171 s each on 16 vCPUs (AMD EPYC, Intel Xeon).", "r²SCAN optical spectrum in VASP, 4 runs (100 atoms): 321 to 481 s each on 16 vCPUs (AMD EPYC, Intel Xeon)."]}